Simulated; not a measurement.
{"formula": "Ga2Sn2S5", "space_group": "Pna2_1", "property": "an insulator's quasiparticle gap, as photoemission measures it", "method": {"name": "G₀W₀, starting from the crystal as relaxed in r²SCAN", "program": "dft", "settings": {"start": "PBE"}, "as_run": ["G₀W₀ from PBE, by the DFT code, on the structure that r²SCAN relaxed in the DFT code, with the screening's full dependence on frequency and without spin–orbit coupling or phonons."], "by_quantity": ["band gap, least direct gap: G₀W₀ from PBE"], "in_general": "One step of many-body perturbation theory corrects a starting functional's band edges for screened exchange and correlation. Excitons, phonons and spin–orbit coupling, which usually lower absorption edges, are left out. Started from r²SCAN it averaged 0.1 eV above 24 simple solids' measured gaps, and started from HSE06 0.3, scattering by 0.2. From r²SCAN, shallow filled d levels left gaps too narrow, by 1.4 eV in CuCl and 0.5 in ZnO, probably partly because our basis is incomplete. The DFT code calculates the quasiparticle levels. Our own scripts extrapolate them in plane waves and k-points, interpolate the corrections onto the crystal's denser bands, and for heavy atoms may estimate spin–orbit coupling from its effect in r²SCAN.", "caveats": ["One step of GW depends on its start. From PBE it usually leaves gaps too narrow, most with shallow filled d levels, or where it more than doubles PBE's gap."]}, "notes": ["G₀W₀ from PBE, by the DFT code, on the structure that r²SCAN relaxed in the DFT code, with the screening's full dependence on frequency and without spin–orbit coupling or phonons."], "caution": "Some of these results are doubtful; see the notes after them.", "values": {"band_gap_by_G₀W₀_from_PBE_in_eV": 2.48, "least_direct_gap_by_G₀W₀_from_PBE_in_eV": 2.55, "excess_of_the_least_direct_gap_over_the_band_gap_by_G₀W₀_from_PBE_in_eV": 0.07}, "structure": {"cell": {"a": 12.554, "b": 6.328, "c": 10.973}, "sites": [["Ga", "4a", 0.1815, 0.1546, 0], ["Ga", "4a", 0.2307, 0.6471, 0.1663], ["Sn", "4a", 0.0215, 0.4469, 0.5256], ["Sn", "4a", 0.0377, 0.0496, 0.297], ["S", "4a", 0.0059, 0.1438, 0.0588], ["S", "4a", 0.0597, 0.6469, 0.2416], ["S", "4a", 0.1736, 0.9802, 0.8157], ["S", "4a", 0.2131, 0.4904, 0.6424], ["S", "4a", 0.228, 0.4956, 0.9799]], "relaxed_in": "r²SCAN", "starting_structure": "a measured one from the Crystallography Open Database"}, "notes_on_the_results": {"notes": ["Band gap by G₀W₀: 2.48 eV, indirect, from Γ to a point near k = (0.36, 0.32, 0.02). The least direct gap is 2.55 eV, at a point near k = (0, 0.27, 0). Here k is in the reciprocal axes of the conventional cell.", "In PBE, G₀W₀'s two edge states lie 1.73 eV apart. With bare exact exchange in place of PBE's exchange and correlation they would lie 7.0 eV apart, so screening takes back 4.5 eV. The quasiparticles' weights Z are 0.75 at the top and 0.78 at the bottom.", "Convergence: 8 k-points, with the screening and the empty bands cut off at 100 eV, give an unconverged 2.35 eV. Extrapolating the mesh, from 4 and 8 points, changes that by −0.02 eV. Extrapolating the basis, by runs with harder PAW files and cutoffs of up to 260 eV on a coarser mesh, and by a remainder that is fitted to higher cutoffs in small cells, changes it by +0.15 eV. An edge lies between the mesh's points, where the correction is interpolated. The numerical error is about ±0.06 eV, mostly from the basis.", "Spin–orbit coupling narrows r²SCAN's gap by 0.06 eV."], "on_the_method": {"caveats": ["An edge lies between the mesh's points, where the correction is interpolated. The numerical error is about ±0.06 eV, mostly from the basis."], "uncertainty_of_the_calculation": {"band gap": "0.06 eV"}}}, "run_times": {"this_calculation": ["G₀W₀@PBE quasiparticle energies with their ground state, 3 runs (36 atoms): from 3.7 min (2 k-points, 2,148 bands, 100 eV screening cutoff) to 20 min (4 k-points, 2,148 bands, 100 eV screening cutoff) on 16 vCPUs, summing to 36 min.", "G₀W₀@PBE quasiparticle energies with their ground state, 3 runs (36 atoms): from 51 min (8 k-points, 2,148 bands, 100 eV screening cutoff) to 1.9 h (2 k-points, 8,531 bands, 260 eV screening cutoff) on 60 vCPUs, summing to 3.8 h.", "r²SCAN single point with band energies, 2 runs (36 atoms, 12 k-points): 21 s (bands at 2 k-points) and 26 s (bands at 4 k-points) on 4 vCPUs.", "r²SCAN+SOC single point with band energies (36 atoms, 12 k-points, with a search for the band edges over many further k-points): 2.4 min on 16 vCPUs (AMD EPYC).", "Together these used 237 vCPU-hours."]}}